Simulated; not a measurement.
{"fragment": "I", "formula": "I", "covered_by": "Me-amd*, 4 in the cell, or 2.5 a nm²", "abbreviations": {"Me-amd": "N,N'-dimethylacetamidinate, C4H9N2"}, "face": "Rh(111)", "about": "Part of a network of reactions for the thermal atomic layer deposition of Rh on itself. The slab was cut from the crystal at rev-vdW-DF2's lattice (a = 3.811 Å), and is 6.6 Å thick, with its lowest 50% of atoms held. In rev-vdW-DF2's tests of this slab with Cl, CO and an adatom, a finer k-mesh than the energies' moved an energy of adsorption by up to 0.01 eV (0.6%), a wider cell (where the site was the same) by 0.04 eV (2.1%), and more held layers by 0.06 eV (3.0%), where the percentages are of those energies' mean size. The clean slab has no moment in rev-vdW-DF2, but r²SCAN+rVV10 has a magnetic state that is 3 meV an atom lower, which isn't used.", "method": "Plane-wave PAW DFT in our DFT code. rev-vdW-DF2 made the structures and vibrations, from starts that learned potentials proposed, and r²SCAN+rVV10, optB88-vdW and RPBE are single points on those structures. optB88-vdW is close kin to rev-vdW-DF2, so their agreement shows little. RPBE has no dispersion, so it binds large fragments too weakly, to the slab and to each other. A star marks what is adsorbed. Energies are electronic, with no zero-point energy unless they say so. PET-MAD ran with D3 dispersion. The slab is Rh100, with its lowest 50 atoms held, in a cell of 1.57 nm² by 25 Å, with a dipole correction. Its k-mesh is 2×2 shifted for structures and 3×3 for energies, which are extrapolated from a Gaussian smearing of 0.2 eV. Each energy had a search for lower electronic states. rev-vdW-DF2's also tested for a magnet, and the other methods have spin only where it found one. In a bond or a structure the slab's atoms are marked (s) and the layer's (l), and z is from the slab's highest atom under the layer alone. Atoms count as bonded within 1.22 times the sum of their covalent radii plus 0.1 Å, and hollows of different stacking aren't told apart. Wavenumbers are with the slab held still, so by the reduced mass the stretch of a bond to one of its atoms is too low, by up to about half where that atom is much the lighter. The layer is held still too, so the stretch of a heavy atom's bond to one of its light atoms can be several times too low. The layer's copies are spectators, and whatever the equation names is added to them. Every structure has that same count, which stay whole on the slab but are arranged anew, and its energy is taken against the layer alone, as its own search arranged it, which needn't be the lowest way. What is added can squeeze the spectators into the rest of a small cell, which can cost more than on a wide face at this coverage. Only a metal atom that is added, bare or in a complex, may bond to spectators, and not if one of its ligands is their like. Any other bond to one counts as another species, and so as another step. Whether such a layer would form, or last at a process's temperature, isn't tested here.", "the_layer_alone_in_rev-vdW-DF2": {"copies_by_their_bonds": {"N to 1 Rh (×2)": 4}}, "known_errors": ["Against 9 binding energies of H, O and small molecules on Ru, Rh and Ir, derived from measurements, the mean absolute error was 0.33 eV (29% of the mean size) in rev-vdW-DF2, 0.49 (43%) in r²SCAN+rVV10, 0.33 (29%) in optB88-vdW and 0.29 (25%) in RPBE. In rev-vdW-DF2, all of them were too strong. RPBE's error is mostly that of NH₃ and two alkanes, which it binds too weakly or not at all. In rev-vdW-DF2, 7 differences between them of over 0.2 eV (0.61 on average) were 25% off, and 100% had the right sign. So rev-vdW-DF2 missed our pass mark (0.2 eV and 25%, with differences under 50% off and 85% right in sign). Trends between faces are barely tested. No measured case had a halogen, a precursor or a large ligand, or was on Mo or a compound.", "That check is of clean faces. Among spectators only two values were checked, water's binding among O on Ru and CO's barrier to burning among O on Rh (with 0.44 of a layer, against the measured 0.5), and the mean absolute error was 0.18 eV (20% of the mean size) in rev-vdW-DF2, 0.33 (37%) in r²SCAN+rVV10, 0.18 (21%) in optB88-vdW and 0.27 (30%) in RPBE. These are too few for a pass.", "A lower arrangement may exist. A fragment that is no step's reactant has seldom had such a start.", "Of 161 random states and tops on covered faces, a search twice as long from another seed found one lower by over 0.1 eV for 29 (18%), by 1.12 eV at most, and only a higher one for 25. It found one for 1 of the 2 that had none.", "In 14 random cases with no spin in the narrower cells, VASP's r²SCAN+rVV10 gave the saddles' heights over their two ends within 0.008 eV of this program's on average (1.0% of their mean size), and 0.04 eV at worst."], "search": "The learned potential PET-MAD relaxed 73 starts, and then 32 changes to the lowest. Another learned potential relaxed the lowest again. DFT relaxed 4 of the proposed structures.", "reaction": "I(g) → I*", "its_energy_eV": {"covered": {"rev-vdW-DF2": -3.43, "r²SCAN+rVV10": -3.66, "optB88-vdW": -3.39, "RPBE": -2.46, "range": "1.20 eV, 37% of their mean size (0.27 eV without RPBE)", "signs": "agree"}, "clean": {"rev-vdW-DF2": -3.4, "r²SCAN+rVV10": -3.62, "optB88-vdW": -3.31, "RPBE": -2.64}}, "rise_from_the_clean_face_eV": {"rev-vdW-DF2": -0.03, "r²SCAN+rVV10": -0.04, "optB88-vdW": -0.08, "RPBE": 0.19, "range": "0.27 eV, of values near zero (0.05 eV without RPBE)", "signs": "differ, but only by RPBE's"}, "in_rev-vdW-DF2": {"bonded": "I to 3 Rh", "bonded_on_the_clean_face": "I to 3 Rh", "bonds_to_the_slab_Å": {"I1–Rh(s)": [2.7, 2.74, 2.74]}, "bader_charge_e": -0.16, "work_function_eV": {"the_layer_alone": 3.09, "with_it": 3.13}, "wavenumbers_cm-1": "53 63 110", "to_the_nearest_spectators_Å": ["I1–H(l) 3.11", "I1–C(l) 3.91", "I1–H(l) 4.03"], "structure_Å": "I1 0.00 0.00 2.14; Rh(s) 1.31 -0.76 -0.11; Rh(s) -0.05 1.59 -0.10; Rh(s) -1.42 -0.77 -0.08; H(l) -2.86 0.00 3.35; C(l) -0.01 3.87 2.68; H(l) -1.16 -3.72 3.15"}, "notes": ["Some of the clean face's values are from a cell of another width."], "run_times": ["a search for a fragment's layers with the learned potential PET-MAD (220 atoms): 6,507 s on 16 vCPUs (AMD EPYC).", "anneals by molecular dynamics, and relaxations with a learned potential, and not DFT (160 atoms): 91 s on one shared H100.", "relaxations with a learned potential, and not DFT, 2 runs (160 to 161 atoms): 2 s each on one shared H100.", "rev-vdW-DF2 relaxation of a slab in our DFT code, 8 runs (160 to 161 atoms): 304 to 897 s each on 16 vCPUs (AMD EPYC, Intel Xeon).", "rev-vdW-DF2 single point on a slab in our DFT code, with a search for lower electronic states, 3 runs (160 to 161 atoms): 145 to 1,530 s each on 16 vCPUs (AMD EPYC, Intel Xeon).", "a search for a fragment's poses with the learned potential PET-MAD (101 atoms): 93 s on 16 vCPUs (Intel Xeon).", "a search for a fragment's poses among spectators with the learned potential PET-MAD (161 atoms): 612 s on 16 vCPUs (Intel Xeon).", "r²SCAN+rVV10 single point on a slab in our DFT code, with a search for lower electronic states, 2 runs (160 to 161 atoms): 373 to 426 s each on 16 vCPUs (AMD EPYC).", "optB88-vdW single point on a slab in our DFT code, with a search for lower electronic states, 2 runs (160 to 161 atoms): 110 to 123 s each on 16 vCPUs (AMD EPYC).", "RPBE single point on a slab in our DFT code, with a search for lower electronic states, 2 runs (160 to 161 atoms): 154 to 175 s each on 16 vCPUs (AMD EPYC, Intel Xeon).", "rev-vdW-DF2 force constants of an adsorbate by finite differences in our DFT code (161 atoms): 316 s on 16 vCPUs (Intel Xeon)."]}